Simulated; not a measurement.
{"formula": "LaCuZn2", "space_group": "Cmcm", "property": "plasma frequency and Fermi velocity", "method": {"name": "r²SCAN", "program": "The DFT code and BoltzTraP2 26.3.1", "known_error": "In our tests on 28 metals, its plasma frequencies missed the measured ones by 13% in the median and were mostly too high, most of all in the magnets Fe and FeSn, at 1.7 and 2.6 times the measured."}, "notes": ["BoltzTraP2 interpolated the bands from 642 irreducible k-points. The sums over the Fermi surface are at 300 K, without spin–orbit coupling. The plasma frequency is Drude's, unscreened. All electrons are taken to have one mean free path λ, which isn't calculated. Correlations that make electrons heavier are left out."], "values": {"plasma_frequency_eV": 3.49, "rms_fermi_velocity_1e5_m_per_s": 4.68, "resistivity_times_mean_free_path_1e-16_ohm_m2": 20.2, "lowest_plasma_frequency_eV": 3.26, "highest_plasma_frequency_eV": 3.89, "resistivity_times_mean_free_path_along_best_axis_1e-16_ohm_m2": 17.8, "resistivity_times_mean_free_path_along_worst_axis_1e-16_ohm_m2": 22.3}, "structure": {"cell": {"a": 4.403, "b": 9.796, "c": 7.039}, "sites": [["La", "4c", 0, 0.0733, 0.25], ["Cu", "4c", 0, 0.784, 0.25], ["Zn", "8f", 0, 0.3573, 0.0608]], "relaxed_in": "r²SCAN", "starting_structure": "a calculated one from the Alexandria database"}, "ground_state": {"method": "r²SCAN", "program": "dft", "energy_above_hull_meV_per_atom": 21, "magnetic_order": "none"}, "notes_on_the_results": {"notes": ["The plasma frequency is 3.89 eV along a, 3.29 along c and 3.26 along b, with a root mean square of 3.49. On their own k-mesh, these sums have 0.40 states per eV and atom at the Fermi level.", "The resistivity times λ is 17.8 × 10⁻¹⁶ Ω m² along a, 21.2 along c and 22.3 along b, with a harmonic mean of 20.2."]}, "run_times": {"this_property": ["r²SCAN single point with band energies (8 atoms, 288 k-points, bands at 102 k-points): 17 s on 4 vCPUs (AMD EPYC).", "r²SCAN single point with band energies, 4 runs (8 atoms, 288 k-points): from 7 s (bands at 240 k-points) to 17 s (bands at 320 k-points) on 16 vCPUs (AMD EPYC), summing to 50 s.", "BoltzTraP2, band interpolation and Boltzmann transport, 3 runs (8 atoms, 5 bands): from 4 s (102 irreducible k-points) to 6 s (642 irreducible k-points) on 4 vCPUs (AMD EPYC), summing to 14 s.", "Together these used 15 vCPU-minutes."]}}